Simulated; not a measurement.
{"step": "NH2* → NH* + H*", "face": "W(110)", "about": "Part of a network of reactions for the thermal atomic layer deposition of W on itself. The slab was cut from the crystal at rev-vdW-DF2's lattice (a = 3.172 Å), and is 6.7 Å thick, with its lowest 50% of atoms held. In rev-vdW-DF2's tests of this slab with Cl, CO and an adatom, a finer k-mesh than the energies' moved an energy of adsorption by up to 0.04 eV (2.1%), a wider cell (where the site was the same) by 0.010 eV (0.5%), and more held layers by 0.02 eV (0.8%), where the percentages are of those energies' mean size.", "method": "Plane-wave PAW DFT in our DFT code. rev-vdW-DF2 made the structures and vibrations, from starts that learned potentials proposed, and r²SCAN+rVV10, optB88-vdW and RPBE are single points on those structures. optB88-vdW is close kin to rev-vdW-DF2, so their agreement shows little, and RPBE has no dispersion, so it binds large fragments too weakly. A star marks what is adsorbed. Each fragment is alone in its cell on a clean face, where a film that grows is crowded and rough. Energies are electronic, with no zero-point energy unless they say so. The slab is W64, with its lowest 32 atoms held, in a cell of 1.14 nm² by 22.5 Å, with a dipole correction. Its k-mesh is 3×3 for structures and 3×3 for energies, which are extrapolated from a Gaussian smearing of 0.2 eV. Each energy had a search for lower electronic states. rev-vdW-DF2's also tested for a magnet, and the other methods have spin only where it found one. Wavenumbers are with the slab held still, so by the reduced mass the stretch of a bond to one of its atoms is too low, by up to about half where that atom is much the lighter. Reactants and products are each at their lowest found, and apart, from runs that aren't among those timed here. Atoms count as bonded within 1.22 times the sum of their covalent radii plus 0.1 Å, and hollows of different stacking aren't told apart.", "search": "The learned potential PET-MAD began 18 scans and 40 guesses with the bonds half made, and refined the lowest, which it also tried at 24 other places. Another learned potential climbed from 32 copies of the lowest tops. DFT tried 2 of the lowest paths, and a lower one may exist. Moves between sites and conformers are taken to be faster than the step. One calculator jumped between all these structures, which is the likely cause of any warning on its trajectory's energy.", "known_errors": ["Against 15 barriers of small molecules on Ru, Rh, Ir and NiAl, derived from measurements (three are those of functionals that match molecular beams, one of them RPBE), the mean absolute error was 0.41 eV (46% of the mean size) in rev-vdW-DF2, 0.50 (55%) in r²SCAN+rVV10, 0.35 (39%) in optB88-vdW and 0.16 (18%) in RPBE. On average rev-vdW-DF2 put the 7 from the gas 0.56 eV (77%) too low, the 5 splittings on the surface 0.29 eV (31%) too low and the 3 recombinations 0.28 eV (22%) too high. In rev-vdW-DF2, 29 differences between them of over 0.2 eV (0.87 on average) were 58% off, and 86% had the right sign. So rev-vdW-DF2 missed our pass mark (0.2 eV and 25%, with differences under 50% off and 85% right in sign). RPBE met it. Trends between faces are barely tested. No measured case had a halogen, a precursor or a large ligand, or was on Mo or a silicide.", "A random 162 steps were searched again on PET-MAD alone, about three times as hard and from another seed. In rev-vdW-DF2 its top was over 0.1 eV lower (about 14% of a typical barrier) in 24, and that much higher in 11. Only 10 of the lower ones were converged saddles that lead to the products, and those were at most 0.5 eV lower.", "As a test of the program alone, VASP made r²SCAN+rVV10 single points on the same structures for 1099 steps of smaller fragments without spin. Its barriers differed from our DFT code's by a mean 0.004 eV (0.6% of their mean size), and by at most 0.03."], "outcome": "The top is a saddle that was converged on DFT's forces, with a negative curvature along its mode. DFT relaxations from its two sides gave the structures before and after it. Those could stop at 0.05 eV/Å, so either may be a shelf and no true minimum.", "top_above_the_reactants_eV": {"rev-vdW-DF2": 0.58, "r²SCAN+rVV10": 0.51, "optB88-vdW": 0.66, "RPBE": 0.66, "range": "0.15 eV, 25% of their mean size (0.15 eV without RPBE)"}, "reaction_energy_eV": {"rev-vdW-DF2": -0.98, "r²SCAN+rVV10": -1.17, "optB88-vdW": -0.92, "RPBE": -0.89, "range": "0.28 eV, 28% of their mean size (0.25 eV without RPBE)", "signs": "agree"}, "rates": {"about": "By transition-state theory, at kT/h over the highest in free energy of the top and the two sides, with no tunnelling, diffusion or count of equivalent paths. Where two fragments meet, a constant is per site, and is to be multiplied by both coverages. The adsorbate's atoms vibrate harmonically on a rigid slab, with imaginary modes and those under 50 cm⁻¹ raised to that, which understates the entropy of what is loosely bound.", "°C": [200, 300, 400], "forward": {"rev-vdW-DF2_zero_point_change_to_the_top_eV": -0.2, "rev-vdW-DF2_prefactor_over_the_top_at_300_°C_per_s": "1.1e+13", "log10_rate_constant_per_s": {"rev-vdW-DF2": [9.0, 9.8, 10.3], "r²SCAN+rVV10": [9.7, 10.3, 10.8], "optB88-vdW": [8.1, 9.0, 9.7], "RPBE": [8.2, 9.1, 9.7], "range": [1.6, 1.3, 1.1], "range_without_RPBE": [1.6, 1.3, 1.1]}}, "backward": {"rev-vdW-DF2_zero_point_change_to_the_top_eV": -0.05, "rev-vdW-DF2_prefactor_over_the_top_at_300_°C_per_s": "1.8e+13", "log10_rate_constant_per_s": {"rev-vdW-DF2": [-2.9, 0.0, 2.0], "r²SCAN+rVV10": [-4.2, -1.1, 1.1], "optB88-vdW": [-3.2, -0.3, 1.8], "RPBE": [-2.8, 0.1, 2.1], "range": [1.4, 1.2, 1.0], "range_without_RPBE": [1.3, 1.1, 0.9]}}}, "in_rev-vdW-DF2": {"apart": {"NH2*": "N to 2 W", "H*": "H to 3 W", "NH*": "N to 3 W"}, "along_the_path": {"before": {"eV_against_the_top_on_the_structures_mesh": -0.58, "parting_N1–H2_Å": 1.02, "bonded": "N to 2 W"}, "top": {"eV_against_the_top_on_the_structures_mesh": 0.0, "parting_N1–H2_Å": 1.23, "bonded": "N to 3 W; H to 2 W"}, "after": {"eV_against_the_top_on_the_structures_mesh": -1.49, "parting_N1–H2_Å": 2.79, "bonded": "N to 3 W; H to 3 W"}}, "at_the_top": {"bonds_to_the_slab_Å": {"N1–W(s)": [2.08, 2.28, 2.28], "H2–W(s)": [2.1, 2.11]}, "own_bonds_Å": {"N1–H2": 1.23, "N1–H3": 1.02}, "bader_charge_e": -0.78, "bader_charges_e": {"N1": -1.29, "H2": 0.11, "H3": 0.4}, "work_function_eV": {"clean": 5.02, "with_it": 4.7}, "d_band_centre_of_the_bonded_atoms_when_clean_eV": 0.0, "largest_move_of_a_slab_atom_Å": 0.07, "wavenumbers_cm-1": "886i 142 353 567 601 673 930 1342 3382", "structure_Å": "N1 0.00 0.00 1.45; H2 -0.99 0.71 1.32; H3 0.12 -0.09 2.46; W(s) 1.25 -0.88 0.03; W(s) 0.30 1.77 0.05; W(s) -1.57 -0.87 0.05"}}, "run_times": ["a search for a fragment's poses with the learned potential PET-MAD (67 atoms): 42 s on 16 vCPUs (Intel Xeon).", "a search for a step's saddles with the learned potential PET-MAD (67 atoms): 283 s on 16 vCPUs (AMD EPYC).", "rev-vdW-DF2 search for a saddle and its ends in our DFT code, with the learned potential PET-MAD choosing the steps (67 atoms): 885 s on 16 vCPUs (AMD EPYC).", "rev-vdW-DF2 relaxation of a slab in our DFT code (64 atoms): 78 s on 16 vCPUs (Intel Xeon).", "rev-vdW-DF2 single point on a slab in our DFT code, with a search for lower electronic states, 3 runs (64 to 67 atoms): 35 to 717 s each on 16 vCPUs (AMD EPYC, Intel Xeon).", "r²SCAN+rVV10 single point on a slab in our DFT code, with a search for lower electronic states, 2 runs (64 to 67 atoms): 157 to 196 s each on 16 vCPUs (AMD EPYC, Intel Xeon).", "optB88-vdW single point on a slab in our DFT code, with a search for lower electronic states, 2 runs (64 to 67 atoms): 51 to 75 s each on 16 vCPUs (AMD EPYC).", "RPBE single point on a slab in our DFT code, with a search for lower electronic states, 2 runs (64 to 67 atoms): 33 to 36 s each on 16 vCPUs (AMD EPYC).", "searches for saddles and their ends with a learned potential, and not DFT (67 atoms): 9 s on one shared H100.", "rev-vdW-DF2 force constants of an adsorbate by finite differences in our DFT code (67 atoms): 1,651 s on 16 vCPUs (Intel Xeon)."]}